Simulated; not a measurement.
{"film": "amorphous Ga–Zn oxide (Ga:Zn = 1:2)", "defect": "an oxygen vacancy", "method": "Plane-wave PAW DFT in VASP 6.6.1, with the potentials In_d, Ga_d_GW, Zn, O and H, at 450 eV, in a periodic amorphous cell of about 72 metal atoms, made self-consistent at the one k-point (¼, ¼, ¼). Each run begins with a rough one in PBEsol, which in a charged cell gives a BRMIX warning, as it starts from neutral atoms. Every run is a single point at a structure that r²SCAN relaxed in our DFT code, in a cell that a learned potential had quenched. A defect's structure is a minimum from a search about one site. It needn't be the lowest there, nor its charge the stable one. The cell has one defect for about 100 O, and a uniform background cancels any charge. Its O are matched to the perfect film's by the least movement, which also names any vacant site, and a distance from the defect is from the nearest of that site and its H. r²SCAN and LAK are meta-GGAs, and HSE06 is a screened hybrid. A hyperfine coupling, as ESR or ENDOR sees it, is between the cell's one unpaired electron and a nucleus, with the atoms at rest, scalar relativity and no spin–orbit coupling. It has an isotropic (Fermi contact) part and a dipolar one, and its principal values include both. The core's polarisation is included for O, and left out for the metals. The nuclear g-factors are 5.586 for ¹H, −0.758 for ¹⁷O, 1.231 for ¹¹⁵In, 1.344 for ⁶⁹Ga and 0.350 for ⁶⁷Zn, from PySCF's table. An atom's spin is that within its own sphere, so the atoms' spins add up to less than one, and H's small sphere holds only about 37% of a neutral H atom's. The spread is the share of the atoms over which the spin lies, by the participation ratio of their spins' sizes. The pattern's standard deviation is that in field of all the ESR lines together, resolved splittings included, from the couplings of all the cell's In, Ga and H, taken as those isotopes, over all directions, at a g of 2 and in a much greater field. It isn't one line's width, and where one nucleus gives most of it, ESR may see separate lines. In, Ga and Zn count as bonded to O within 2.65, 2.35 and 2.5 Å, and to H within 2.45, 2.2 and 2.25, and H to O within 1.3.", "film's_making": "The film is modelled by 7 cubic, periodic and stoichiometric cells of 156 atoms, with no surface and no hydrogen of their own. A learned potential cooled each from a melt, at 30 K/ps from 1,900 to 700 K, at no pressure. Most compositions were cooled more slowly, but those like this one then tend to crystallise. 1 more of this film's cells was dropped for beginning to crystallise. r²SCAN relaxed the cells to zero pressure, though a cube keeps a shear stress of about 1 GPa, and aged them: it put a vacancy (neutral, and +2) or a proton at each O, or a hydride beside each metal atom, relaxed, undid that and relaxed again, and kept any form that was over 0.04 eV lower with no O–O or metal–metal bond. A wider search can still find lower ones. A sputtered or ALD film isn't made so, and its structure may differ.", "known_errors": "Such a form is almost never the stable one, and many sites have none. Of about 2,100, 99% lay over the mean of the two neighbouring charges in HSE06, and a neutral H atom by 1.7 to 3.2 eV. In eight small radicals in r²SCAN, each element's largest principal values were on average within 3% of those of PySCF with all electrons. In another, whose spin lies in a p orbital of O, r²SCAN's isotropic part there was 50% too large, and HSE06's 4%. At a Zn with spin in its d shell, the core's term that is left out can exceed the isotropic coupling. In six defects' cells in r²SCAN, four k-points moved the largest isotropic coupling by at most 3%, though in three the gap closed, so a larger cell, which wasn't tried, might not hold the electron so. LAK's and HSE06's values are at r²SCAN's structure, and would differ at their own. No second code has repeated a film.", "lab_check": "Against the largest principal values at ten nuclei, of interstitial Zn in ZnSe, H in CaF₂, muonium in MgO and the radicals ZnH, GaO and InO, HSE06's median miss was 5%, with eight within 30%, which passes our bars of 15% and three quarters. r²SCAN's was 5%, and LAK's 6%. But the only Ga and In among them, in GaO and InO, were 46 and 68% too small in HSE06, 30 and 44% in r²SCAN, and 10 and 12% in LAK. We found no measured coupling of a vacancy, or in a film.", "series": "Hyperfine couplings: oxygen vacancies in amorphous Ga–Zn oxide (Ga:Zn = 1:2)", "cell": {"name": "cell 1, site 117", "atoms_with_no_defect": "Ga24 Zn48 O84", "side_Å": 12.56, "film's_density_g/cm³": 5.14}, "charge": "+1", "metals_about_the_vacant_site_in_the_perfect_film": "Ga2Zn", "electrons": "one more than O²⁻, OH⁻, H⁻ and H₂ need", "spin's_spread": {"r²SCAN": 0.044, "LAK": 0.043, "HSE06": 0.038}, "atom_with_the_most_spin_in_its_sphere": {"r²SCAN": "Ga 16", "LAK": "Ga 16", "HSE06": "Ga 16"}, "nuclei,_which_are_any_H_and_the_atoms_with_the_most_spin_or_contact_density": [{"nucleus": "⁶⁹Ga of atom 16", "neighbours": "O at 1.84, 1.87 and 1.89 Å; nearest metal Zn at 2.57 Å", "from_the_defect_Å": 2.09, "in_the_perfect_film": "O at 1.81, 1.85, 1.86 and 1.88 Å; nearest metal Zn at 2.65 Å", "moved_from_there_Å": 0.49, "spin_in_s,_p_and_d": {"r²SCAN": "0.095 0.118 0.006", "LAK": "0.102 0.121 0.004", "HSE06": "0.104 0.126 0.008"}, "isotropic_coupling_MHz": {"r²SCAN": 1821, "LAK": 1957, "HSE06": 1950}, "principal_values_MHz": {"r²SCAN": [1745, 1746, 1972], "LAK": [1875, 1875, 2120], "HSE06": [1869, 1870, 2113]}}, {"nucleus": "⁶⁷Zn of atom 55", "neighbours": "O at 1.90, 1.96 and 2.09 Å; nearest metal Ga at 2.57 Å", "from_the_defect_Å": 1.41, "in_the_perfect_film": "O at 1.87, 1.97, 2.00 and 2.05 Å; nearest metal Ga at 2.65 Å", "moved_from_there_Å": 0.82, "spin_in_s,_p_and_d": {"r²SCAN": "0.024 0.033 0.033", "LAK": "0.024 0.035 0.031", "HSE06": "0.029 0.037 0.029"}, "isotropic_coupling_MHz": {"r²SCAN": 109, "LAK": 102, "HSE06": 123}, "principal_values_MHz": {"r²SCAN": [95, 106, 125], "LAK": [88, 98, 119], "HSE06": [109, 119, 139]}}, {"nucleus": "¹⁷O of atom 83", "neighbours_(and_how_many_O_each_metal_has)": "Ga at 1.89 Å (3 O), Zn at 1.99 Å (4 O), Zn at 2.03 Å (5 O), Zn at 2.22 Å (4 O)", "from_the_defect_Å": 3.15, "in_the_perfect_film": "Ga at 1.86 Å (4 O), Zn at 1.97 Å (4 O), Zn at 2.04 Å (4 O), Zn at 2.10 Å (5 O)", "moved_from_there_Å": 0.61, "spin_in_s,_p_and_d": {"r²SCAN": "0.006 0.074 0.000", "LAK": "0.006 0.075 0.000", "HSE06": "0.006 0.073 0.000"}, "isotropic_coupling_MHz": {"r²SCAN": -51.6, "LAK": -55.1, "HSE06": -52.8}, "principal_values_MHz": {"r²SCAN": [-36.7, -36.9, -81.1], "LAK": [-40.8, -41.3, -83.1], "HSE06": [-37.6, -38.1, -82.8]}}, {"nucleus": "¹⁷O of atom 88", "neighbours_(and_how_many_O_each_metal_has)": "Ga at 1.83 Å (4 O), Zn at 1.90 Å (3 O), Zn at 2.00 Å (5 O)", "from_the_defect_Å": 2.53, "in_the_perfect_film": "Ga at 1.81 Å (4 O), Zn at 1.87 Å (4 O), Zn at 1.88 Å (5 O)", "moved_from_there_Å": 0.51, "spin_in_s,_p_and_d": {"r²SCAN": "0.008 0.059 0.000", "LAK": "0.008 0.061 0.000", "HSE06": "0.008 0.055 0.000"}, "isotropic_coupling_MHz": {"r²SCAN": -69.0, "LAK": -71.0, "HSE06": -68.0}, "principal_values_MHz": {"r²SCAN": [-57.2, -57.6, -92.3], "LAK": [-59.6, -60.1, -93.1], "HSE06": [-56.7, -57.2, -90.0]}}, {"nucleus": "⁶⁷Zn of atom 51", "neighbours": "O at 1.94, 2.00, 2.05, 2.19 and 2.25 Å; nearest metal Ga at 2.75 Å", "from_the_defect_Å": 4.49, "in_the_perfect_film": "O at 1.88, 1.88, 2.07, 2.20 and 2.42 Å; nearest metal Ga at 2.74 Å", "moved_from_there_Å": 0.32, "spin_in_s,_p_and_d": {"r²SCAN": "0.003 0.002 0.001", "LAK": "0.003 0.002 0.001", "HSE06": "0.002 0.002 0.001"}, "isotropic_coupling_MHz": {"r²SCAN": 11.9, "LAK": 10.9, "HSE06": 10.2}, "principal_values_MHz": {"r²SCAN": [11.1, 11.5, 13.1], "LAK": [10.1, 10.5, 12.1], "HSE06": [9.5, 9.8, 11.2]}}, {"nucleus": "⁶⁹Ga of atom 21", "neighbours": "O at 1.83, 1.89, 1.91, 1.92 and 2.11 Å; nearest metal Ga at 2.71 Å", "from_the_defect_Å": 4.63, "in_the_perfect_film": "O at 1.81, 1.82, 1.83 and 1.88 Å; nearest metal Ga at 2.99 Å", "moved_from_there_Å": 0.24, "spin_in_s,_p_and_d": {"r²SCAN": "0.002 0.000 0.001", "LAK": "0.002 0.000 0.001", "HSE06": "0.002 0.000 0.001"}, "isotropic_coupling_MHz": {"r²SCAN": 39.8, "LAK": 35.6, "HSE06": 35.3}, "principal_values_MHz": {"r²SCAN": [38.9, 39.5, 41.1], "LAK": [34.6, 35.4, 36.9], "HSE06": [34.3, 34.9, 36.6]}}], "ESR_pattern's_standard_deviation_mT": {"whole": {"r²SCAN": 72.9, "LAK": 78.3, "HSE06": 78.0}, "without_the_nucleus_that_adds_most": {"r²SCAN": 1.9, "LAK": 1.7, "HSE06": 1.6}}, "run_times": ["r²SCAN single point with spin, and hyperfine couplings, in VASP (155 atoms): 1,048 s on 16 vCPUs (AMD EPYC).", "LAK single point with spin, and hyperfine couplings, in VASP (155 atoms): 1,477 s on 16 vCPUs (Intel Xeon).", "HSE06 single point with spin, and hyperfine couplings, in VASP (155 atoms): 4,178 s on 32 vCPUs (Intel Xeon)."]}